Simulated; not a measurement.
{"formula": "Mg2Pd6BAs", "space_group": "P-1", "property": "orbital make-up of the electronic states", "method": {"name": "r²SCAN, with Löwdin's projections of the states", "program": "our DFT code", "known_error": "In our tests on 61 crystals, our DFT code and VASP agreed within 0.05 eV on a centre and 1 point on a share nine times in ten, but another choice of orbitals often changes a share by 10 to 60% of itself, and typically moves a centre by 0.1 eV, or by 0.3 for an early metal's d and 0.7 for a metal's p."}, "notes": ["Our DFT code projects the states on free atoms' orbitals, made orthogonal by Löwdin's method, and our own script averages over energy, so counts and shares are approximate.", "A shell's centre is the mean energy of the middle 80% of its filled states, over all its element's atoms, and its marks are the means around their 10% and 90% points. Its count includes its share of the bonds, so a formally empty shell has one too.", "Energies are from the Fermi level, and states are counted down to −12 eV, or −17 for B 2p, As 4s and As 4p. A shell may have gaps between its marks, so its centre is a mean and needn't be a level. Weight in a distant band can pull a mark far out, and the centre too.", "Densities of states are of both spins, and are converged to about 5%, except beside narrow peaks and in dips. Those at the Fermi level are averaged over about 0.1 eV, so beside a steep edge they take in its tail.", "The rest of the states lies in shells that aren't named, such as most elements' outer s, or in no orbital, as between the atoms. Most metals' empty p shells aren't projected on, so their neighbours' counts and shares take in part of that weight."], "structure": {"cell": {"a": 5.448, "b": 5.68, "c": 5.883, "alpha": 73.18, "beta": 73.31, "gamma": 65.95}, "sites": [["Mg", "2i", 0.2013, 0.312, 0.2822], ["Pd", "2i", 0.1346, 0.8527, 0.321], ["Pd", "2i", 0.2762, 0.6657, 0.8755], ["Pd", "2i", 0.3092, 0.1672, 0.828], ["B", "1a", 0, 0, 0], ["As", "1h", 0.5, 0.5, 0.5]], "relaxed_in": "r²SCAN", "starting_structure": "a calculated one from the Alexandria database"}, "values": {"filled_shells": {"Pd 4d": {"electrons_per_atom": 9.3, "centre_eV": -3.33, "lower_mark_eV": -5.4, "upper_mark_eV": -1.7}, "B 2p": {"electrons_per_atom": 2.4, "centre_eV": -4.94, "lower_mark_eV": -6.6, "upper_mark_eV": -1.1}, "As 4s": {"electrons_per_atom": 1.6, "centre_eV": -12.22, "lower_mark_eV": -12.7, "upper_mark_eV": -5.2}, "As 4p": {"electrons_per_atom": 3.8, "centre_eV": -4.52, "lower_mark_eV": -6.6, "upper_mark_eV": -0.8}}, "states_at_the_fermi_level_per_eV_per_atom": 0.34, "mean_states_per_eV_per_atom_in_ranges_from_the_fermi_level": {"−1.5 to 0 eV": 0.39, "−0.3 to 0 eV": 0.34, "0 to 0.3 eV": 0.3, "0 to 1.5 eV": 0.3}, "shares_at_the_fermi_level_percent": {"Pd 4d": 40, "As 4p": 19, "B 2p": 9, "As 4s": 2, "the rest": 31}, "states_at_the_fermi_level_per_eV_per_atom_of_its_element": {"Pd 4d": 0.23, "B 2p": 0.32, "As 4s": 0.057, "As 4p": 0.64}}, "ground_state": {"method": "r²SCAN", "program": "our DFT code", "energy_above_hull_meV_per_atom": 96, "magnetic_order": "none"}, "notes_on_the_results": {"notes": ["Within 1.5 eV of the Fermi level the density of states, per eV and atom and averaged over about 0.1 eV, is highest (0.97) at the lower end of that range. Within 1.5 eV of the Fermi level it is lowest (0.26) at +0.25 eV."]}, "run_times": {"this_property": ["Our DFT code, r²SCAN single point with density of states (10 atoms, 7×7×7 k-mesh, 2,184-point k-mesh for the density of states): 74 s on 16 vCPUs (Intel Xeon)."]}}